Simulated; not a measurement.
{"material": "amorphous SiO₂/largely crystalline HfO₂ with an oxide layer of 50% Ra and 50% Th", "family": "dipole layers between amorphous silica and largely crystalline hafnia", "design": {"dopant": "Ra", "codopant": "Th", "share": 50}, "added_cations_1e14_per_cm2": {"Ra": 3.63, "Th": 3.63}, "method": "Learned potentials made this structure. NEP89 quenched the two films, and PET-MAD relaxed them, and then, with every mass set to 25 u, melted the middle of the stack at 5000 K, held it at 3200 K for 4.5 ps, cooled it to 1400 K in 9 ps and then to 100 K, and relaxed it. r²SCAN at 500 eV (PAW, Γ point, dipole correction) then relaxed it for up to 12 steps, towards 0.12 eV/Å. Atoms tagged 0 stayed where the potentials put them, and those tagged 2 moved as one body. The undoped stacks' and crystalline oxides' values were calculated beforehand in the DFT code, with the same PAW files. A threshold shift is the vacuum step of a blank, which is the same stack with a layer of HfO₂, less this stack's.", "check_against_measurements": "This method missed its check: for six elements, differences between mean shifts were 0.32 V off, where 0.25 was allowed and predicting no change gives 0.44. That supports a large change's direction, and not its size. The other quantities are unchecked. No measured shift was compared for Ra. No measured shift was compared for Th.", "limits": "There is no silicon channel, gate metal or fixed charge, and the layer was put at the interface by hand. The potentials have no explicit long-range electrostatics. PET-MAD's energies favour large dipoles more than r²SCAN's do, so it probably exaggerates differences between layers. The slab's free faces can set its gap. The melt's height is fixed by an assumed volume for each oxide, which the added thickness mostly repeats.", "note": "This is one small glass. Its step scatters from glass to glass by 0.6 to 1.2 V, depending on the layer, so only the mean of many is a prediction. A state's shares are as the DFT code divides it among the atoms, and another division would give other shares.", "zero_of_the_shifts": "The blank only adds HfO₂ to HfO₂, which should shift nothing, yet its vacuum step lies 0.26 ± 0.05 V from that of the stack with no layer, for an unknown cause. So the zero of these shifts is unsure by about that much, and those from the blank were mostly more negative than the measured ones.", "threshold_shift_of_all_cells_V": {"mean": -0.759, "standard_error": 0.076, "cells": 128, "mean_from_the_stack_with_no_layer": -0.494}, "r2SCAN": {"vacuum_step_hafnia_less_silica_eV": -2.381, "slab_gap_eV": 3.325, "highest_filled_state_shares": {"Si": 0.03, "O": 0.93, "Hf": 0.0, "Th": 0.04, "Ra": 0.0}, "lowest_empty_state_shares": {"Si": 0.0, "O": 0.39, "Hf": 0.54, "Th": 0.0, "Ra": 0.07}, "threshold_shift_V": 0.977, "largest_force_left_eV_per_angstrom": 0.093, "dopants": {"Ra": {"effective_coordination_number": 6.84, "oxygen_bond_angstrom": 2.855, "share_of_its_oxygens_on_Si": 0.17, "share_of_its_oxygens_on_Hf": 0.88}, "Th": {"effective_coordination_number": 5.09, "oxygen_bond_angstrom": 2.299, "share_of_its_oxygens_on_Si": 0.62, "share_of_its_oxygens_on_Hf": 0.38}}, "Si_O_Si_bridges": 42, "oxygens_on_one_Si": 12, "O_O_bonds": 0}, "structure_from_the_learned_potentials": {"cell_angstrom": [10.5, 10.5, 30.0], "elements": "Si O Si O O Si Si O Si O O O O Si O Si O O O O Si O Si O O Si Si Si O O O O Si O O Si O O O Si O O O Si O Si O O O O O O O Si Si O O O O O O O Si Si Si O Si O O Si O O O Hf O O O Hf Hf O Hf O O O O O O O O O O Hf O O O Hf O O O Hf O O O O O Hf O O O Hf O Hf O Hf Hf O Hf O O O O O Hf Hf O Hf Hf O O O Hf O Hf Hf O O Hf O O O Hf O Hf Hf O Th O O Th O O O O O O O Ra O Ra Ra Th Ra Th O", "tags": "00001100011011111111101000011110101011010100110101001100111000000000110012211121221212212221111111212211222122122122121112221111221221122122211111111111111111111111", "positions_angstrom": [[4.75, 7.036, 8.77], [2.42, 5.132, 6.024], [0.911, 1.338, 6.289], [9.968, 1.146, 5.52], [6.064, 10.45, 11.797], [7.229, 5.568, 9.382], [4.015, 5.354, 6.402], [6.361, 6.863, 8.98], [9.177, 10.267, 5.953], [10.122, 7.57, 9.824], [6.8, 2.482, 12.016], [8.077, 5.046, 8.122], [4.85, 4.216, 12.239], [4.537, 0.353, 11.328], [6.451, 4.386, 10.166], [10.253, 9.003, 13.644], [2.442, 4.549, 10.786], [9.95, 6.378, 12.19], [4.636, 0.864, 9.766], [1.951, 8.816, 9.75], [1.582, 4.838, 9.479], [4.184, 5.686, 8.01], [2.966, 8.256, 10.901], [8.884, 2.545, 8.234], [4.571, 6.675, 5.613], [6.017, 2.934, 6.376], [1.333, 4.062, 6.617], [7.21, 1.049, 11.399], [2.342, 7.295, 11.997], [7.2, 4.935, 12.78], [3.611, 9.579, 11.536], [9.097, 10.41, 7.593], [10.456, 6.162, 13.698], [2.568, 8.235, 5.633], [4.911, 1.331, 14.943], [8.727, 3.839, 7.261], [0.132, 9.571, 12.174], [7.178, 1.146, 9.768], [7.56, 3.459, 6.172], [9.765, 6.203, 10.612], [10.188, 4.301, 6.624], [8.582, 0.607, 12.068], [1.618, 2.688, 5.783], [0.97, 7.788, 8.985], [1.779, 6.378, 8.963], [10.142, 0.524, 11.575], [4.386, 8.223, 7.709], [0.56, 1.64, 12.238], [6.209, 0.022, 7.628], [9.995, 0.635, 9.971], [0.701, 8.116, 7.451], [10.209, 9.089, 5.432], [10.475, 4.902, 9.961], [3.667, 1.66, 13.924], [6.171, 10.5, 5.998], [0.667, 1.459, 7.888], [8.157, 6.18, 10.555], [4.018, 1.473, 12.355], [4.191, 7.377, 10.231], [5.818, 1.536, 5.537], [7.659, 10.104, 5.423], [1.819, 3.884, 8.139], [4.148, 8.184, 6.087], [5.887, 1.155, 8.738], [1.2, 8.951, 6.147], [4.926, 4.071, 5.984], [9.696, 1.158, 8.479], [5.078, 9.391, 5.497], [3.018, 3.141, 14.123], [6.338, 4.005, 11.748], [1.77, 10.483, 6.158], [5.759, 2.565, 7.947], [0.596, 7.634, 14.11], [4.249, 2.535, 24.153], [0.249, 9.539, 22.565], [2.991, 5.698, 18.636], [0.679, 2.747, 19.005], [5.856, 8.6, 19.296], [6.915, 7.785, 23.05], [1.684, 4.606, 20.944], [4.252, 6.034, 24.152], [3.106, 0.786, 24.575], [8.575, 2.548, 18.921], [5.548, 7.784, 24.522], [0.116, 9.999, 14.876], [0.251, 6.037, 22.564], [5.5, 9.538, 22.566], [0.134, 5.712, 18.384], [0.296, 4.285, 24.519], [8.025, 2.535, 22.761], [8.028, 6.036, 22.759], [3.384, 5.916, 20.583], [7.089, 8.022, 20.869], [9.146, 5.935, 14.627], [9.588, 2.701, 15.999], [1.976, 9.674, 15.779], [3.286, 1.259, 20.236], [9.245, 3.344, 13.539], [8.356, 4.285, 24.572], [8.759, 9.304, 20.677], [5.497, 2.536, 22.566], [3.107, 7.786, 24.574], [1.32, 8.034, 16.945], [1.768, 7.313, 20.914], [0.246, 2.534, 22.562], [9.501, 2.534, 24.149], [3.105, 4.286, 24.577], [5.338, 10.24, 18.19], [5.547, 4.284, 24.522], [9.504, 9.534, 24.153], [6.608, 0.931, 20.797], [9.5, 6.034, 24.15], [0.299, 0.786, 24.522], [5.012, 7.186, 15.744], [1.664, 4.286, 23.049], [2.777, 9.536, 22.762], [1.852, 6.082, 17.106], [5.5, 6.035, 22.565], [4.346, 7.648, 20.106], [4.915, 7.091, 13.671], [5.698, 2.542, 18.794], [8.358, 0.787, 24.577], [4.251, 9.536, 24.151], [6.914, 0.785, 23.051], [7.188, 0.93, 16.679], [7.16, 1.134, 18.645], [5.623, 10.335, 16.093], [1.992, 0.416, 17.194], [2.774, 2.536, 22.764], [2.778, 6.034, 22.762], [4.884, 2.213, 20.611], [5.547, 0.787, 24.524], [1.664, 0.785, 23.047], [0.18, 5.974, 20.406], [1.196, 4.229, 16.532], [8.026, 9.536, 22.769], [1.666, 7.785, 23.048], [9.794, 7.81, 20.074], [8.357, 7.783, 24.576], [0.298, 7.787, 24.521], [6.913, 4.285, 23.048], [9.284, 4.494, 20.635], [9.954, 2.549, 20.469], [10.001, 3.772, 17.607], [3.381, 6.05, 15.804], [7.858, 3.934, 14.967], [4.574, 4.245, 20.578], [8.702, 8.566, 13.72], [0.639, 2.587, 14.226], [9.747, 0.557, 20.584], [6.48, 8.746, 15.293], [3.933, 9.007, 15.974], [6.626, 6.007, 15.291], [6.032, 7.376, 17.776], [2.454, 0.675, 14.402], [1.052, 4.995, 13.79], [8.86, 7.957, 16.739], [8.316, 4.759, 17.108], [2.027, 9.574, 19.433], [6.899, 5.12, 19.194], [7.093, 7.134, 13.298], [3.102, 2.723, 17.694], [3.154, 5.37, 12.792], [7.842, 9.64, 18.927]]}, "structure_after_r2SCAN": {"cell_angstrom": [10.5, 10.5, 30.0], "elements": "Si O Si O O Si Si O Si O O O O Si O Si O O O O Si O Si O O Si Si Si O O O O Si O O Si O O O Si O O O Si O Si O O O O O O O Si Si O O O O O O O Si Si Si O Si O O Si O O O Hf O O O Hf Hf O Hf O O O O O O O O O O Hf O O O Hf O O O Hf O O O O O Hf O O O Hf O Hf O Hf Hf O Hf O O O O O Hf Hf O Hf Hf O O O Hf O Hf Hf O O Hf O O O Hf O Hf Hf O Th O O Th O O O O O O O Ra O Ra Ra Th Ra Th O", "tags": "00001100011011111111101000011110101011010100110101001100111000000000110012211121221212212221111111212211222122122122121112221111221221122122211111111111111111111111", "positions_angstrom": [[4.75, 7.036, 8.77], [2.42, 5.132, 6.024], [0.911, 1.338, 6.289], [9.968, 1.146, 5.52], [6.02, 10.507, 11.806], [7.211, 5.556, 9.365], [4.015, 5.354, 6.402], [6.361, 6.863, 8.98], [9.177, 10.267, 5.953], [10.102, 7.579, 9.788], [6.774, 2.532, 12.02], [8.077, 5.046, 8.122], [4.792, 4.211, 12.241], [4.493, 0.365, 11.297], [6.391, 4.397, 10.136], [10.155, 9.064, 13.609], [2.413, 4.554, 10.792], [9.909, 6.435, 12.143], [4.618, 0.836, 9.73], [1.956, 8.835, 9.717], [1.57, 4.84, 9.477], [4.184, 5.686, 8.01], [2.944, 8.261, 10.882], [8.884, 2.545, 8.234], [4.571, 6.675, 5.613], [6.017, 2.934, 6.376], [1.333, 4.062, 6.617], [7.172, 1.096, 11.404], [2.253, 7.301, 11.933], [7.132, 5.012, 12.697], [3.62, 9.559, 11.54], [9.097, 10.41, 7.593], [10.374, 6.222, 13.657], [2.568, 8.235, 5.633], [4.8, 1.434, 14.834], [8.727, 3.839, 7.261], [0.092, 9.609, 12.145], [7.16, 1.174, 9.778], [7.56, 3.459, 6.172], [9.744, 6.214, 10.575], [10.188, 4.301, 6.624], [8.546, 0.648, 12.066], [1.618, 2.688, 5.783], [0.97, 7.788, 8.985], [1.773, 6.378, 8.958], [10.104, 0.564, 11.564], [4.386, 8.223, 7.709], [0.494, 1.699, 12.221], [6.209, 0.022, 7.628], [9.97, 0.639, 9.965], [0.701, 8.116, 7.451], [10.209, 9.089, 5.432], [10.456, 4.909, 9.938], [3.537, 1.706, 13.833], [6.171, 10.5, 5.998], [0.667, 1.459, 7.888], [8.139, 6.177, 10.522], [3.915, 1.502, 12.271], [4.182, 7.377, 10.229], [5.818, 1.536, 5.537], [7.659, 10.104, 5.423], [1.819, 3.884, 8.139], [4.148, 8.184, 6.087], [5.887, 1.155, 8.738], [1.2, 8.951, 6.147], [4.926, 4.071, 5.984], [9.696, 1.158, 8.479], [5.078, 9.391, 5.497], [2.892, 3.183, 14.064], [6.269, 4.038, 11.721], [1.77, 10.483, 6.158], [5.759, 2.565, 7.947], [0.494, 7.7, 14.086], [4.039, 2.672, 24.031], [0.039, 9.676, 22.443], [2.874, 5.698, 18.514], [0.48, 2.855, 18.927], [5.667, 8.68, 19.124], [6.705, 7.922, 22.929], [1.475, 4.748, 20.84], [4.042, 6.171, 24.03], [2.896, 0.923, 24.453], [8.336, 2.693, 18.828], [5.338, 7.92, 24.401], [-0.008, 10.082, 14.822], [0.041, 6.174, 22.443], [5.29, 9.674, 22.445], [0.021, 5.826, 18.263], [0.086, 4.422, 24.398], [7.815, 2.672, 22.64], [7.818, 6.172, 22.638], [3.205, 6.015, 20.44], [6.875, 8.148, 20.754], [9.055, 5.994, 14.559], [9.452, 2.731, 15.963], [1.84, 9.701, 15.712], [3.057, 1.354, 20.227], [9.169, 3.438, 13.498], [8.146, 4.422, 24.451], [8.533, 9.425, 20.534], [5.287, 2.673, 22.444], [2.897, 7.923, 24.452], [1.238, 8.064, 16.865], [1.578, 7.417, 20.793], [0.036, 2.671, 22.44], [9.291, 2.671, 24.028], [2.895, 4.423, 24.456], [5.163, 10.331, 18.036], [5.337, 4.421, 24.4], [9.294, 9.671, 24.031], [6.389, 1.067, 20.702], [9.29, 6.171, 24.028], [0.089, 0.923, 24.4], [4.898, 7.293, 15.592], [1.454, 4.422, 22.927], [2.567, 9.673, 22.641], [1.766, 6.127, 16.979], [5.29, 6.172, 22.443], [4.145, 7.756, 19.949], [4.794, 7.157, 13.536], [5.454, 2.63, 18.673], [8.148, 0.924, 24.455], [4.041, 9.672, 24.03], [6.704, 0.922, 22.93], [6.974, 1.147, 16.562], [6.944, 1.254, 18.516], [5.504, 10.422, 15.944], [1.779, 0.42, 17.126], [2.564, 2.673, 22.642], [2.568, 6.171, 22.641], [4.658, 2.327, 20.501], [5.337, 0.924, 24.402], [1.454, 0.922, 22.926], [-0.024, 6.113, 20.268], [1.05, 4.298, 16.417], [7.816, 9.673, 22.647], [1.456, 7.922, 22.927], [9.617, 7.962, 19.941], [8.147, 7.919, 24.455], [0.088, 7.924, 24.399], [6.703, 4.422, 22.927], [9.065, 4.65, 20.516], [9.718, 2.685, 20.348], [9.867, 3.872, 17.51], [3.31, 6.092, 15.686], [7.724, 4.012, 14.892], [4.405, 4.363, 20.534], [8.609, 8.63, 13.638], [0.513, 2.637, 14.218], [9.476, 0.705, 20.504], [6.374, 8.855, 15.154], [3.828, 9.104, 15.821], [6.52, 6.117, 15.153], [5.873, 7.442, 17.639], [2.351, 0.715, 14.339], [0.977, 5.069, 13.768], [8.712, 7.827, 16.634], [8.197, 4.878, 16.989], [1.797, 9.662, 19.418], [6.686, 5.138, 19.07], [6.996, 7.226, 13.168], [2.942, 2.685, 17.487], [3.09, 5.403, 12.798], [7.636, 9.766, 18.794]]}, "run_times": ["melt and quench of 2 cells with the learned potential PET-MAD, 64 runs (164 atoms): 2,146 to 8,077 s each on 4 vCPUs (AMD EPYC, Intel Xeon).", "r²SCAN relaxation, 128 runs (164 atoms): 296 to 2,464 s each on 16 vCPUs (AMD EPYC, Intel Xeon).", "HSE06 single point, 4 runs (164 atoms): 992 to 1,272 s each on 16 vCPUs (Intel Xeon)."]}